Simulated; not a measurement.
{"material": "amorphous Si₃₇C₃₁H₁₈N₁₄ at 2.300 g/cm³", "family": "covalent amorphous films", "design": {"base": "Si", "second": "C", "second_percent": 31, "third": "H", "third_percent": 18, "fourth": "N", "fourth_percent": 14, "packing": 89}, "nominal_atomic_percent": {"C": 31.0, "H": 18.0, "N": 14.0, "Si": 37.0}, "method": "One cell of this glass, which learned potentials quenched from the melt and DFT then relaxed. One cell's values scatter about the glass's. Springs hindered gas molecules from forming while it was hot, and where there is Si they also hinder any O from bonding to C or H. The density is an input. So fast a quench leaves far more dangling bonds than a real film has, and the composition may really crystallise or unmix. VASP then calculated the cells in r²SCAN+rVV10 at one k-point, without spin. A cell counts as relaxed if no force is over 0.15 eV/Å. A learned potential proposes how the ions follow a strain or a field, and directions in which it slides are pinned. That can leave one cell's modulus a fifth too high. The moduli are Voigt's averages, an upper bound. Neighbours are counted within 0.4 Å of the sum of their covalent radii but not across four-membered rings, and their means are over the atoms other than hydrogen. The mean bond length averages each kind of bond's median, and leaves out bonds to hydrogen. The formation energy is from the elements' crystals and molecules, whose runs had their own cutoff and k-meshes, with no correction. The electrons' responses are plain r²SCAN's. The spectrum is of independent electrons on a finer mesh, with the empty bands raised by HSE06's shift. The index is at 633 nm, from ε∞ in a finite field, with that spectrum's dispersion. A defect's absorption can pull a cell's index below √ε∞.", "check_against_measurements": {"summary": "Against measurements on deposited films, at their measured densities, this method's mean error, and its root-mean-square error in a change, were: Young's modulus 15% high and 31% (9 cases, and 4 with no value); index 31% high and 76% (10 cases, and 7 with no value); dielectric constant κ 4% low and 23% (13 cases, and 1 with no value). Over amorphous materials of all sorts, they were 1% high and 2% for 50 bond lengths, and 1% high and 13% for 53 coordination numbers. The index did no better than predicting no change. No formation energy or thermal conductivity was compared.", "properties": {"Young's modulus": {"bar": "missed, with an error in a change of 31%, against a bar of 22% and 143% for predicting no change", "least_change_taken_as_resolved": "37%"}, "dielectric constant κ": {"bar": "missed, with an error in a change of 23%, against a bar of 15% and 40% for predicting no change", "least_change_taken_as_resolved": "27%"}, "mean bond length": {"bar": "missed, with an error in a change of 2.7% among films, against a bar of 2% and 22% for predicting no change", "least_change_taken_as_resolved": "4%"}, "mean coordination number": {"bar": "missed, with an error in a change of 13% (15% among films), against a bar of 10% and 69% for predicting no change", "least_change_taken_as_resolved": "17%"}}, "failed": {"refractive index": "an error in a change of 76%, against a bar of 3.5% and 18% for predicting no change"}}, "atoms_in_the_cell": {"C": 35, "H": 20, "N": 16, "Si": 42}, "density_g_per_cm3": 2.3, "youngs_modulus_gpa": 164.515, "mean_coordination": 3.817, "mean_bond_length_angstrom": 1.87, "formation_energy_ev_per_atom": -0.18, "pressure_gpa": -4.42, "static_dielectric_constant": 7.776, "refractive_index": 2.239, "bulk_modulus_gpa": 84.411, "shear_modulus_gpa": 69.997, "electronic_dielectric_constant": 4.681, "hse06_gap_between_levels_at_gamma_ev": 1.989, "failures": [], "structure_from_the_learned_potential": {"cubic_cell_side_angstrom": 11.001, "positions_angstrom": {"C": [[0.077, 4.742, 9.969], [0.424, 1.161, 10.562], [2.545, 0.93, 3.268], [4.032, 3.307, 4.905], [6.134, 7.982, 6.723], [0.757, 1.98, 0.617], [3.906, 6.926, 8.036], [4.957, 5.065, 2.377], [9.288, 0.764, 6.283], [8.497, 6.246, 7.999], [7.363, 8.557, 9.555], [0.453, 10.097, 4.892], [5.066, 7.453, 3.95], [7.526, 3.91, 1.237], [8.878, 6.443, 0.186], [2.089, 9.361, 10.285], [2.28, 5.51, 3.442], [4.913, 10.277, 8.771], [4.394, 2.355, 7.464], [0.765, 9.903, 7.556], [3.69, 9.859, 6.24], [1.788, 4.442, 7.34], [0.307, 1.727, 9.127], [9.947, 8.469, 2.483], [3.436, 0.734, 0.38], [3.039, 6.208, 0.031], [3.665, 9.148, 1.743], [9.178, 8.984, 7.429], [6.184, 5.74, 9.912], [5.476, 2.778, 10.642], [1.647, 1.57, 6.26], [2.723, 3.306, 1.913], [4.584, 9.911, 4.92], [10.349, 9.154, 10.322], [4.295, 6.498, 4.953]], "H": [[1.392, 4.881, 3.462], [8.615, 0.919, 7.121], [8.186, 1.01, 9.218], [4.745, 8.651, 10.435], [9.844, 4.914, 2.313], [0.903, 4.486, 6.68], [9.901, 1.653, 6.144], [10.888, 4.154, 10.887], [10.243, 1.857, 8.888], [4.296, 4.601, 8.943], [9.9, 8.164, 7.535], [6.947, 10.601, 0.984], [8.129, 2.992, 1.267], [9.066, 6.0, 7.093], [9.378, 7.114, 4.795], [9.463, 9.458, 2.356], [6.674, 2.617, 5.784], [10.337, 2.414, 3.929], [4.79, 10.948, 4.647], [8.663, 0.638, 5.393]], "N": [[6.066, 10.605, 0.461], [2.736, 0.573, 8.594], [5.304, 2.006, 2.316], [7.726, 6.348, 2.938], [2.648, 3.202, 9.812], [1.681, 7.376, 6.145], [1.083, 7.07, 8.832], [7.984, 0.033, 9.369], [0.814, 7.205, 0.695], [6.218, 7.675, 1.157], [7.564, 8.977, 4.15], [1.039, 10.171, 1.772], [0.214, 1.982, 3.695], [5.953, 4.852, 6.951], [8.092, 4.02, 9.281], [2.173, 8.409, 3.805]], "Si": [[1.211, 6.186, 10.351], [5.14, 1.257, 0.707], [5.11, 6.402, 6.626], [6.131, 8.71, 4.938], [4.624, 8.776, 7.572], [5.439, 3.285, 6.243], [3.855, 8.818, 3.538], [8.931, 9.569, 9.241], [2.704, 10.78, 1.844], [10.181, 7.808, 0.701], [8.552, 5.393, 1.76], [2.424, 8.048, 0.596], [7.163, 7.16, 10.74], [9.291, 5.395, 9.584], [6.86, 4.005, 10.497], [2.107, 6.452, 7.564], [5.783, 3.58, 1.729], [3.324, 10.628, 9.842], [3.966, 4.927, 4.06], [2.415, 6.917, 4.641], [1.2, 0.868, 4.67], [6.511, 10.2, 9.653], [0.819, 8.789, 9.051], [3.774, 2.304, 3.234], [4.24, 3.034, 9.198], [0.57, 10.303, 0.094], [4.367, 6.08, 9.656], [7.682, 7.943, 7.753], [2.515, 2.404, 0.3], [1.767, 9.251, 6.063], [10.234, 10.152, 6.421], [0.586, 9.219, 3.228], [8.608, 7.754, 3.683], [6.04, 6.651, 2.606], [4.014, 0.416, 7.48], [1.242, 0.696, 7.809], [3.136, 5.142, 1.735], [2.788, 2.958, 6.411], [1.241, 2.147, 2.366], [1.148, 3.536, 8.962], [7.076, 5.135, 8.284], [5.189, 8.977, 0.801]]}}, "structure_relaxed_by_dft": {"cubic_cell_side_angstrom": 11.001, "positions_angstrom": {"C": [[0.076, 4.75, 9.955], [0.385, 1.156, 10.561], [2.546, 0.919, 3.285], [4.048, 3.302, 4.899], [6.124, 7.985, 6.737], [0.769, 1.979, 0.586], [3.903, 6.92, 8.045], [4.945, 5.076, 2.383], [9.263, 0.763, 6.281], [8.502, 6.262, 7.998], [7.36, 8.56, 9.56], [0.452, 10.09, 4.907], [5.073, 7.459, 3.957], [7.527, 3.905, 1.257], [8.886, 6.44, 0.192], [2.082, 9.386, 10.291], [2.258, 5.515, 3.439], [4.905, 10.278, 8.773], [4.416, 2.348, 7.447], [0.761, 9.912, 7.565], [3.689, 9.863, 6.248], [1.812, 4.454, 7.331], [0.296, 1.733, 9.11], [9.954, 8.456, 2.506], [3.433, 0.759, 0.386], [3.046, 6.196, 0.02], [3.657, 9.152, 1.733], [9.18, 8.995, 7.438], [6.193, 5.73, 9.913], [5.475, 2.785, 10.623], [1.677, 1.56, 6.259], [2.706, 3.303, 1.935], [4.603, 9.93, 4.931], [10.342, 9.134, 10.337], [4.282, 6.506, 4.961]], "H": [[1.368, 4.887, 3.446], [8.549, 0.903, 7.095], [8.178, 1.009, 9.204], [4.741, 8.652, 10.423], [9.865, 4.904, 2.312], [0.927, 4.485, 6.66], [9.864, 1.668, 6.169], [10.874, 4.156, 10.867], [10.23, 1.852, 8.866], [4.334, 4.599, 8.888], [9.897, 8.161, 7.513], [6.952, 10.604, 0.992], [8.113, 2.973, 1.295], [9.058, 6.022, 7.079], [9.387, 7.074, 4.807], [9.463, 9.448, 2.382], [6.719, 2.615, 5.751], [10.309, 2.369, 3.893], [4.813, 10.973, 4.67], [8.675, 0.621, 5.362]], "N": [[6.066, 10.603, 0.472], [2.731, 0.608, 8.607], [5.305, 2.014, 2.314], [7.731, 6.34, 2.943], [2.663, 3.23, 9.799], [1.679, 7.387, 6.154], [1.081, 7.075, 8.843], [7.976, 0.032, 9.369], [0.823, 7.202, 0.711], [6.211, 7.667, 1.157], [7.584, 8.967, 4.176], [1.037, 10.162, 1.777], [0.204, 1.953, 3.688], [5.958, 4.849, 6.941], [8.106, 4.021, 9.284], [2.173, 8.42, 3.805]], "Si": [[1.219, 6.183, 10.361], [5.141, 1.267, 0.707], [5.108, 6.403, 6.637], [6.14, 8.701, 4.955], [4.613, 8.77, 7.592], [5.469, 3.268, 6.217], [3.86, 8.829, 3.535], [8.934, 9.567, 9.259], [2.707, 10.788, 1.84], [10.179, 7.801, 0.716], [8.562, 5.385, 1.764], [2.416, 8.055, 0.588], [7.173, 7.151, 10.74], [9.303, 5.406, 9.578], [6.877, 3.999, 10.506], [2.101, 6.458, 7.574], [5.773, 3.591, 1.726], [3.324, 10.649, 9.847], [3.964, 4.933, 4.057], [2.401, 6.924, 4.645], [1.199, 0.853, 4.68], [6.503, 10.196, 9.654], [0.814, 8.796, 9.064], [3.782, 2.299, 3.242], [4.254, 3.046, 9.185], [0.55, 10.303, 0.101], [4.38, 6.078, 9.658], [7.677, 7.952, 7.759], [2.507, 2.439, 0.287], [1.774, 9.256, 6.072], [10.233, 10.158, 6.428], [0.586, 9.224, 3.24], [8.615, 7.737, 3.699], [6.041, 6.645, 2.608], [3.998, 0.424, 7.471], [1.24, 0.708, 7.812], [3.113, 5.159, 1.734], [2.814, 2.956, 6.415], [1.263, 2.111, 2.379], [1.15, 3.536, 8.954], [7.095, 5.133, 8.279], [5.184, 8.971, 0.799]]}}, "run_times": ["melt and quenches on learned NEPs in LAMMPS, and an anneal on PET-MAD-S 1.6, 6 runs (112 to 113 atoms): 4,426 to 6,214 s each on 4 vCPUs (AMD EPYC).", "r²SCAN+rVV10 relaxation in VASP, 6 runs (112 to 113 atoms): 398 to 4,473 s each on 16 vCPUs (AMD EPYC, Intel Xeon).", "r²SCAN response to a field in VASP, 3 runs (113 atoms): 1,577 to 2,698 s each on 16 vCPUs (AMD EPYC).", "r²SCAN response to a field in VASP (again, by damped steps, as the Born charges had missed their sum rule), 2 runs (113 atoms): 2,510 to 2,611 s each on 16 vCPUs (AMD EPYC, Intel Xeon).", "r²SCAN+rVV10 force constants in VASP, 3 runs (113 atoms): 722 to 1,074 s each on 16 vCPUs (AMD EPYC, Intel Xeon).", "r²SCAN+rVV10 elastic constants in VASP, 6 runs (112 to 113 atoms): 1,121 to 5,248 s each on 16 vCPUs (AMD EPYC).", "HSE06 levels in VASP, 4 runs (112 to 113 atoms): 112 to 745 s each on 16 vCPUs (AMD EPYC).", "r²SCAN optical spectrum in VASP, 4 runs (112 to 113 atoms): 473 to 839 s each on 16 vCPUs (AMD EPYC).", "r²SCAN response to a field in VASP, with no result: 403 s on 16 vCPUs (AMD EPYC)."]}